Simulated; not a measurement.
{"series": "Exchange of Cl in MMe2Cl with NH3, in the gas", "what_changes": "the central atom, M", "about": "These values are gathered from the members' own records, and the series may have further members that aren't given here. A pair of members is compared in the methods that have both. The methods disagree on it if two put it in opposite orders, each by more than any stated margin, and it's otherwise too close to tell if one is within that margin. Signs are counted likewise. A percentage is null where the mean size is within the margin. Agreement between methods doesn't show that they're right.", "quantities": [{"quantity": "the reaction's enthalpy at 298 K, in kJ/mol", "methods_and_checks": ["Single points, in Gaussian bases, on PBE0-D3(BJ) structures, with shared vibrational and spin–orbit terms. CCSD(T) is in a triple-zeta basis, with MP2's correction to quadruple zeta. A member may never have been made. The check that follows covers only the members that are marked as within it. On 30 measured exchange enthalpies (nearly all the mean, per ligand, of replacing all of a centre's halides, methyls or hydrides with HF or water), ωB97M-V is off by a mean of 5 kJ/mol (11%), and passes the marks that were set beforehand."], "members": [{"member": "AlMe2Cl", "ωB97M-V": 71.6, "PBE0-D3(BJ)": 74.7, "r²SCAN-D4": 73.4, "ωB97M(2)": 71.0, "CCSD(T)": 69.6}, {"member": "GaMe2Cl", "ωB97M-V": 85.0, "PBE0-D3(BJ)": 88.1, "r²SCAN-D4": 87.5, "ωB97M(2)": 82.9, "CCSD(T)": 80.0}, {"member": "InMe2Cl", "ωB97M-V": 117.6, "PBE0-D3(BJ)": 121.5, "r²SCAN-D4": 122.3, "ωB97M(2)": 115.7, "CCSD(T)": 113.8}], "agreement": {"margin": 4.0, "all methods": {"on_each_member's_sign": {"agree": 3, "disagree": 0}, "on_each_pair's_order": {"agree": 3, "disagree": 0}}, "PBE0-D3(BJ) against ωB97M-V": {"on_each_member's_sign": {"agree": 3, "disagree": 0}, "on_each_pair's_order": {"agree": 3, "disagree": 0}, "mean_difference": 3.37, "mean_absolute_difference_as_percent_of_the_mean_size": 3.7, "mean_absolute_difference_in_changes_between_members_as_percent_of_their_mean_size": 1.7}, "r²SCAN-D4 against ωB97M-V": {"on_each_member's_sign": {"agree": 3, "disagree": 0}, "on_each_pair's_order": {"agree": 3, "disagree": 0}, "mean_difference": 3.0, "mean_absolute_difference_as_percent_of_the_mean_size": 3.3, "mean_absolute_difference_in_changes_between_members_as_percent_of_their_mean_size": 6.3}, "ωB97M(2) against ωB97M-V": {"on_each_member's_sign": {"agree": 3, "disagree": 0}, "on_each_pair's_order": {"agree": 3, "disagree": 0}, "mean_difference": -1.53, "mean_absolute_difference_as_percent_of_the_mean_size": 1.7, "mean_absolute_difference_in_changes_between_members_as_percent_of_their_mean_size": 3.3}, "CCSD(T) against ωB97M-V": {"on_each_member's_sign": {"agree": 3, "disagree": 0}, "on_each_pair's_order": {"agree": 3, "disagree": 0}, "mean_difference": -3.6, "mean_absolute_difference_as_percent_of_the_mean_size": 3.9, "mean_absolute_difference_in_changes_between_members_as_percent_of_their_mean_size": 6.5}}}]}